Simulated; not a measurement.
{"formula": "Y3ZnIn2", "space_group": "P-3m1", "property": "optical response and colour of a metal", "method": {"name": "r²SCAN", "program": "dft", "known_error": "In our tests on 21 metals, its reflectance near 633 nm missed the measured one by 4 percentage points in the median, but by 19 to 28 in copper, TiN and AuAl₂, and in an earlier test by 38 in VN."}, "notes": ["The spectrum is that of independent particles, without local fields or spin–orbit coupling. The free electrons' damping isn't calculated, but taken as 0.1 eV. The transitions between bands are smeared by 0.1 eV, and their lifetimes, which would smooth peaks and dips, are left out.", "A reflectance is a flat surface's at normal incidence, and the colour is that of its mirror reflection in daylight. They and ε are means over polarisations. The film is free-standing and has that mean ε, and the sunlight is AM1.5G. The sphere is far smaller than the wavelength, and a value for a range is a mean over photon energy.", "The lowest plasmon is taken as the first energy at which ε₁ rises through zero with an ε₂ under 2, or under 5 if that zero is sharp. The strongest peak of energy loss can lie far higher. Over 8 eV ε₁ often grazes zero, so the plasmon can be many eV wide, and another zero could have counted. Its energy hasn't been tested against measurement."], "values": {"unscreened_plasma_energy_of_free_electrons_eV": 3.0, "least_unscreened_plasma_energy_over_polarisations_eV": 2.92, "polarisation_of_plasmon_and_onset": "none, as they are those of the mean ε", "lowest_plasmon_eV": 12.55, "interband_onset_eV": null, "reflectance_percent": {"450 nm": 58, "550 nm": 57, "633 nm": 58, "650 nm": 58}, "permittivity_at_633_nm": {"ε1": -0.89, "ε2": 25}, "interband_ε2": {"0.5 eV": 13, "0.75 eV": 9.8, "1 eV": 26, "1.25 eV": 31, "1.5 eV": 35, "2 eV": 24, "3 eV": 13, "5 eV": 5.4}, "plasmonic_quality_−ε1/ε2_at_633_nm": 0.04, "colour_CIELAB": {"L*": 80, "a*": 1, "b*": -1, "C*": 1}, "sunlight_absorbed_by_an_opaque_piece_percent": 43, "daylight_through_a_10_nm_film_percent": 20, "width_of_hyperbolic_range_eV": 0.0, "absorption_of_a_small_sphere_in_water_um2_per_um3": {"400 to 700 nm": 14, "700 to 1350 nm": 3.6}, "mean_interband_ε2_from_800_to_2500_nm": 23}, "structure": {"cell": {"a": 5.227, "c": 12.823}, "sites": [["Y", "2c", 0, 0, 0.2445], ["Y", "2d", "1/3", "2/3", 0.0822], ["Y", "2d", "1/3", "2/3", 0.5885], ["Zn", "2d", "1/3", "2/3", 0.8346], ["In", "1a", 0, 0, 0], ["In", "1b", 0, 0, 0.5], ["In", "2d", "1/3", "2/3", 0.3295]], "relaxed_in": "r²SCAN", "starting_structure": "a calculated one from the Alexandria database"}, "ground_state": {"method": "r²SCAN", "program": "dft", "energy_above_hull_meV_per_atom": 39, "magnetic_order": "none"}, "notes_on_the_results": {"notes": ["The free electrons' plasma energy is 3.00 eV (2.9 across c and 3.2 along c). The mean ε₁ first rises through zero at 0.63 eV, but with an ε₂ of 11 that is too damped to count as a plasmon. The lowest zero that is sharp, or has little loss, is the plasmon at 12.55 eV.", "Up to 8 eV, the mean ε₂ of the transitions between bands has local peaks of 35 at 1.5 eV and 7.3 at 6.0 eV. It is already over 1 at 0.3 eV, the lowest energy that is looked at, so no onset is given. A clear window, in which it stays under 1 just above the plasmon, is looked for only where the plasmon lies under 5 eV.", "The absorption of a small sphere of it in water has no strong, clear peak between 0.5 and 5 eV, but rises to 91 μm² per μm³ by 5 eV. The sphere's plasmon needs ε₁ near −3.5 and a small ε₂.", "From 1.68 eV to 1.84 eV, ε₁ is negative for one polarisation and positive for another. But to count as hyperbolic it has to be larger in size than ε₂ in both, and no such range is 0.05 eV wide. Within that stretch it comes nearest at 1.75 eV, where ε is 1.4 + 30i across c and −1.2 + 28i along c."]}, "run_times": {"this_property": ["r²SCAN single point with independent-particle optics (12 atoms, 243 k-points, 187 bands, k·p interpolation between the k-points): 2.0 min on 4 vCPUs (AMD EPYC)."]}}